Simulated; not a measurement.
{"formula": "Pb2YSbO6", "space_group": "C2/m", "property": "refractive index and optical absorption", "method": {"name": "r²SCAN by independent particles, moved to HSE06's gap, without excitons, local fields, phonons or spin–orbit coupling", "program": "dft", "known_error": "In our tests on 54 crystals with direct gaps over 1.2 eV, it missed the refractive index measured below the gap by 3% on average, while Abbe numbers were about a quarter too high, and absorption near the edge was often only half the measured."}, "notes": ["If p, d or f levels of Pb and Sb form a band edge, spin–orbit coupling mixes them, which can shrink the spread between polarisations.", "The onsets share the error of HSE06's gap. In our tests on 56 compounds of Tl, Pb or Bi, HSE06 without spin–orbit coupling missed the measured gap by 0.5 eV on average, and was usually too wide.", "Coordinates of k are in the reciprocal axes of the conventional cell.", "The remaining notes are on the crystal's structure and ground state.", "A real form can lie above another if it is made at high pressure or temperature. DFT can also misrank two forms, as r²SCAN puts rutile above anatase, and hcp Co above bcc.", "The gap in r²SCAN is typically 20 to 30% too narrow, by our tests.", "With spin–orbit coupling a gap in r²SCAN is usually too narrow, so it needn't be nearer the real one than the gap without."], "caution": "Some of these results are doubtful; see the notes after them.", "structure": {"cell": {"a": 10.034, "b": 5.853, "c": 5.955, "beta": 124.88}, "sites": [["Pb", "4i", 0.2452, 0, 0.7221], ["Y", "2a", 0, 0, 0], ["Sb", "2d", 0, 0.5, 0.5], ["O", "4i", 0.267, 0, 0.1945], ["O", "8j", 0.0478, 0.2604, 0.3161]], "relaxed_in": "r²SCAN", "starting_structure": "a calculated one from the Materials Project"}, "values": {"refractive_index_at_long_wavelengths": 2.25, "electronic_permittivity": 5.05, "refractive_index_at_589_nm": 2.33, "refractive_index_at_589_nm_by_polarisation": {"nearly perpendicular to the ab plane": 2.32, "along b": 2.32, "at 6° from a": 2.33}, "birefringence_at_long_wavelengths": 0.012, "birefringence_at_589_nm": 0.015, "abbe_number": 21, "onset_of_direct_absorption_at_1_per_μm_eV": 3.55, "onset_above_band_gap_eV": 0.19, "onset_of_direct_absorption_at_10_per_μm_eV": 4.43, "direct_absorption_at_589_nm_per_μm": 0, "efficiency_of_an_ideal_solar_cell_0.5_μm_thick_by_direct_absorption_percent": 0.9}, "ground_state": {"method": "r²SCAN", "program": "dft", "energy_above_hull_meV_per_atom": 21, "magnetic_order": "none"}, "notes_on_the_results": {"notes": ["Every transition is moved up by 0.64 eV, which makes the least direct gap 3.50 eV, as in HSE06. The band gap in HSE06 is 3.36 eV, and without phonons nothing is absorbed between the two.", "The transition across r²SCAN's least direct gap, at the zone-boundary point k = (1, 0, 0), is allowed: its Kane energy 2|p|²/m is 2.62 eV, as a mean over polarisations.", "Some polarisation reaches 1 per μm at 3.50 eV, and at 4.17 eV all of them do, a spread of 0.67 eV. The first polarisation lies perpendicular to the bc plane and the last along b, 90° apart.", "Up to 11 eV, the mean ε₂, smoothed by 0.1 eV, has a peak of 8.2 at 6.9 eV.", "Spin–orbit coupling, which is left out, narrows the least direct gap by 0.31 eV, and may move the onsets by as much. A solar cell's efficiency could be far from this one.", "The remaining notes are on the crystal's structure and ground state.", "Another structure of this formula, a measured one (COD 4338415) in space group C2/c, lies 9 meV per atom below the crystal."]}, "run_times": {"this_property": ["HSE06 single point with band energies (10 atoms, 4×4×4 k-mesh, bands at 1 k-point): 15 s on 16 vCPUs (AMD EPYC).", "r²SCAN single point with independent-particle optics, 2 runs (10 atoms, 5×5×5 k-mesh): 13 s (1 k-point for the optics, 22 empty bands) and 6.8 min (37 empty bands, k·p interpolation between the k-points) on 4 vCPUs (AMD EPYC).", "Together these used 32 vCPU-minutes."]}}